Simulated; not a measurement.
{"formula": "NaO3", "space_group": "Imm2", "property": "phonon spectrum", "method": {"name": "harmonic phonons by finite displacements in r²SCAN", "program": "The DFT code for the forces and phonopy 4.13 for the dynamical matrices, with our own scripts for the force constants, their interpolation and the sums", "known_error": "In our tests of r²SCAN on magnetic insulators, mostly with a U, the highest optical frequency at Γ, without any longitudinal shift, was typically 1% from the measured one and at worst 35% (17 crystals), and the entropy, which lacks the spins' part, up to 22% too low (4). Those tests had phonopy's usual interpolation, and not this one, which hasn't been tested against measurement. It's least sure for the softest sound waves, which it can make too stiff or too soft, and so for the displacements, above all in layers, chains or molecules."}, "notes": ["The force constants are from frozen waves at 9 distinct wavevectors, on a superlattice that is at least 8 Å across.", "Its magnetic state has less symmetry than its space group, as has any distortion that comes with it, which can split modes, and where it makes two kinds of one named point, the softer is listed.", "The LO–TO splitting is from Born charges and ε∞ found by perturbation theory with PBEsol, on the crystal as relaxed in PBEsol, so the longitudinal modes and the highest frequency are less sure than the rest.", "On a superlattice under 10 Å across the displacements may be off by 5% or more, since it has few of the long waves on which they rest.", "The sums over the modes are given whether or not the crystal survives to each temperature, and leave out anharmonicity, thermal expansion and the spins' part.", "An instability between the calculated wavevectors could be missed, as could a weak one to a uniform strain.", "The Debye temperature is that of a Debye spectrum with the same mean frequency, and can lie far from the usual one, which rests on the sound waves.", "Wavevectors q are in the reciprocal axes of the conventional cell.", "The remaining notes are on the crystal's structure and ground state.", "r²SCAN can choose the wrong magnetic order, or give one to a crystal that really has none."], "caution": "The crystal's structure or ground state is in some doubt; see the notes after the results.", "values": {"has_imaginary_modes": false, "highest_frequency_cm-1": 1101, "optical_frequencies_at_gamma_cm-1": [144, 162, 166, 205, 240, 251, 666, 890, 1101], "frequencies_at_zone_boundary_cm-1": {"q = (1/2, 1/2, 0)": [60, 92, 134, 152, 182, 202, 218, 233, 251, 665, 904, 1079], "q = (0, 1/2, 1/2)": [61, 84, 107, 156, 184, 207, 221, 223, 245, 666, 952, 1097], "q = (1/2, 0, 1/2)": [67, 115, 117, 138, 181, 203, 221, 236, 248, 669, 885, 1082], "q = (0, 0, 1)": [71, 98, 145, 161, 164, 169, 204, 209, 242, 672, 943, 1099]}, "dispersion_cm-1": {"(ζ, 0, 0)": {"ζ = 0": [0, 0, 0, 148, 162, 166, 205, 251, 274, 666, 890, 1101], "ζ = 1/4*": [42, 59, 83, 147, 154, 191, 208, 246, 275, 666, 894, 1092], "ζ = 1/2*": [86, 113, 116, 129, 186, 198, 220, 229, 248, 667, 893, 1082], "ζ = 3/4*": [100, 106, 145, 145, 183, 187, 201, 210, 240, 669, 924, 1090], "ζ = 1": [71, 98, 145, 161, 164, 169, 204, 209, 242, 672, 943, 1099]}, "(0, ζ, 0)": {"ζ = 0": [0, 0, 0, 144, 162, 181, 205, 240, 292, 666, 972, 1101], "ζ = 1/4*": [36, 48, 91, 123, 184, 185, 208, 234, 278, 668, 971, 1099], "ζ = 1/2*": [62, 87, 108, 150, 187, 208, 212, 220, 242, 671, 963, 1098], "ζ = 3/4*": [70, 118, 122, 138, 188, 196, 202, 215, 234, 671, 951, 1098], "ζ = 1": [71, 98, 145, 161, 164, 169, 204, 209, 242, 672, 943, 1099]}, "(0, 0, ζ)": {"ζ = 0": [0, 0, 0, 144, 162, 166, 240, 251, 273, 670, 890, 1101], "ζ = 1/4*": [22, 38, 65, 147, 159, 165, 241, 247, 266, 669, 899, 1100], "ζ = 1/2*": [46, 71, 119, 153, 154, 164, 234, 242, 245, 669, 917, 1099], "ζ = 3/4*": [64, 92, 147, 153, 160, 165, 216, 219, 242, 671, 935, 1099], "ζ = 1": [71, 98, 145, 161, 164, 169, 204, 209, 242, 672, 943, 1099]}}, "density_of_states": {"bin_width_cm-1": 100, "percent_of_modes": [15, 33, 27, 0, 0, 0, 8, 0, 2, 7, 8, 0]}, "mean_frequency_cm-1": 347, "mean_frequency_by_element_cm-1": {"Na": 181, "O": 403}, "debye_temperature_of_the_mean_frequency_K": 666, "widest_gap_cm-1": 373, "branch_groups": [{"branches": 9, "range_cm-1": [0, 292], "kinetic_energy_percent": {"O": 67, "Na": 33}}, {"branches": 1, "range_cm-1": [665, 672], "kinetic_energy_percent": {"O": 100}}, {"branches": 1, "range_cm-1": [885, 972], "kinetic_energy_percent": {"O": 100}}, {"branches": 1, "range_cm-1": [1078, 1101], "kinetic_energy_percent": {"O": 100}}], "zero_point_energy_meV_per_atom": 64.6, "vibrational_free_energy_meV_per_atom": {"50 K": 64, "100 K": 61, "200 K": 47, "298 K": 25, "600 K": -81, "1000 K": -275}, "vibrational_entropy_J_per_K_mol_atoms": {"50 K": 2.4, "100 K": 8.3, "200 K": 18.4, "298 K": 25.7, "600 K": 40.5, "1000 K": 52.5}, "isochoric_heat_capacity_J_per_K_mol_atoms": {"50 K": 5.1, "100 K": 11.8, "200 K": 17.0, "298 K": 19.4, "600 K": 22.7, "1000 K": 24.0}, "isochoric_specific_heat_at_298_K_J_per_g_K": 1.09, "mean_on_site_force_constant_N_per_m": {"Na": 50, "O": 277}, "rms_displacement_along_one_axis_at_298_K_Å": {"Na": 0.147, "O": 0.158}, "rms_displacement_along_one_axis_at_0_K_Å": {"Na": 0.071, "O": 0.076}, "rms_displacement_by_axis_at_298_K_Å": {"Na": {"a": 0.151, "b": 0.134, "c": 0.156}, "O": {"a": 0.195, "b": 0.12, "c": 0.151}}}, "structure": {"cell": {"a": 3.433, "b": 5.307, "c": 5.684}, "sites": [["Na", "2a", 0, 0, 0], ["O", "2a", 0, 0, 0.4871], ["O", "4d", 0, 0.21, 0.6186]], "relaxed_in": "r²SCAN", "starting_structure": "a measured one from the Crystallography Open Database"}, "ground_state": {"method": "r²SCAN", "program": "dft", "energy_above_hull_meV_per_atom": 31, "magnetic_order": "antiferromagnetic"}, "notes_on_the_results": {"notes": ["For the interpolation, each force constant, apart from the dipoles' part, which is summed by Ewald's method, is shared among its pair's periodic images, with weights that fall as the seventh power of their distance, and the shares are then adjusted to meet Born and Huang's conditions of rotational invariance and zero stress. That leaves the modes at the superlattice's own wavevectors as they were calculated.", "The optical frequencies at Γ are without the shift of the longitudinal modes, which takes none above the highest.", "The zone's boundary is listed only where a wave doubles the cell. The softest mode there has 81% of its kinetic energy on O and 19% on Na. O moves furthest.", "The forces are those of its calculated antiferromagnetic order at 0 K.", "The dispersion's lines are in the reciprocal axes of the conventional cell, and run from Γ up to the wave that doubles the primitive cell. A point with * is interpolated, which is least sure for the lowest branches, and can make a real mode imaginary, or an imaginary one real. At ζ = 0 the longitudinal modes have their shift for that direction. On a superlattice under 10 Å across, a low mode with * can be off by half or more, as one was in our test of HfVGe. The moments make some equivalent directions unlike. Each line is only one of those, and its indices don't say which.", "The remaining notes are on the crystal's structure and ground state.", "Where a spin is spread over several atoms, as here, the gap in r²SCAN was typically about half of HSE06's in our tests."]}, "run_times": {"this_property": ["r²SCAN single point (8 atoms, 256 k-points, spin-polarised): 17 s on 4 vCPUs (AMD EPYC).", "r²SCAN single point, 83 runs (spin-polarised): from 6 s (8 atoms, 256 k-points) to 19 s (16 atoms, 128 k-points) on 16 vCPUs (AMD EPYC), summing to 17 min.", "PBEsol single point, 2 runs (8 atoms, spin-polarised): 3 s (96 k-points) and 17 s (384 k-points) on 4 vCPUs.", "PBEsol relaxation (8 atoms, 192 k-points, spin-polarised, 8 steps): 12 s on 4 vCPUs (Intel Xeon Platinum 8488C).", "PBEsol single point with band energies, 2 runs (8 atoms, 384 k-points, spin-polarised): 12 s (bands at 52 k-points) and 22 s (bands at 340 k-points) on 4 vCPUs.", "PBEsol DFPT permittivity and Born charges with their ground state (8 atoms, 243 k-points, further k-points of its own for the field's response, spin-polarised): 25 s on 16 vCPUs (AMD EPYC).", "phonopy, phonon spectrum and thermal properties from given force constants (4 atoms): 2 s on 4 vCPUs (AMD EPYC).", "phonopy, phonon spectrum and thermal properties from given force constants (4 atoms): 10 s on 1 vCPU (Intel Xeon).", "phonopy, phonon density of states from given force constants (4 atoms): 4 s on 1 vCPU (Intel Xeon).", "phonopy, phonon dispersion from given force constants (4 atoms): 1 s on 1 vCPU (Intel Xeon).", "Together these used 4.8 vCPU-hours."]}}